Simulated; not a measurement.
{"formula": "AcAuSbH", "space_group": "P3m1", "property": "band gap under pressure", "method": {"name": "r²SCAN, from cells of slightly less and more volume with the shape and atoms relaxed, at 0 K", "program": "dft", "known_error": "In our tests of r²SCAN on nine mostly stiff crystals without moments, the gap's dE/d ln V was on average 1.0 eV from the measured one and its dE/dP 7 meV per GPa, though a soft crystal's error per GPa can be many times that."}, "notes": ["The remaining notes are on the crystal's structure and ground state.", "With spin–orbit coupling a gap in r²SCAN is usually too narrow, so it needn't be nearer the real one than the gap without."], "caution": "Some of these results are doubtful; see the notes after them.", "values": {"gap_slope_with_pressure_meV_per_GPa": -20.9, "gap_slope_with_log_volume_eV": 1.45, "least_direct_gap_slope_with_log_volume_eV": -2.38, "hydrostatic_bulk_modulus_GPa": 69.3}, "structure": {"cell": {"a": 4.639, "c": 4.831}, "sites": [["Ac", "1a", 0, 0, 0], ["Au", "1b", "1/3", "2/3", 0.4103], ["Sb", "1c", "2/3", "1/3", 0.5557], ["H", "1b", "1/3", "2/3", 0.0407]], "relaxed_in": "r²SCAN", "starting_structure": "a calculated one from the Alexandria database"}, "ground_state": {"method": "r²SCAN", "program": "dft", "energy_above_hull_meV_per_atom": 0, "band_gap_eV": 0.21, "band_gap_with_spin_orbit_eV": 0.07, "magnetic_order": "none"}, "notes_on_the_results": {"notes": ["With 1% less and more volume (steps of 0.01 in ln V), and the shape and atoms relaxed, the pressure changes by +0.71 and −0.68 GPa, which is a bulk modulus of 69.3 GPa. Each 1% of volume changes a by 0.25% and c by 0.50%.", "The r²SCAN gap changes by −15 meV when squeezed and by +14 meV when stretched, so dE/d ln V is 1.45 eV and dE/dP is −20.9 meV per GPa.", "The least direct gap changes by +24 meV when squeezed and by −24 meV when stretched, so its dE/d ln V is −2.38 eV and its dE/dP is 34.3 meV per GPa.", "Spin–orbit coupling more than halves the gap in r²SCAN, so these values, which leave it out, may be far off.", "The remaining notes are on the crystal's structure and ground state.", "Without spin–orbit coupling, a narrow gap in r²SCAN of a compound of Sb, Te, Hg or Tl can be too wide as well as too narrow."]}, "run_times": {"this_property": ["r²SCAN relaxation in a fixed cell, 5 runs (4 atoms, 486 k-points): from 10 s (1 step) to 27 s (5 steps) on 4 vCPUs (AMD EPYC), summing to 1.7 min.", "r²SCAN single point with band energies, 3 runs (4 atoms, 336 k-points, bands at 189 k-points): 10 to 13 s each on 4 vCPUs (AMD EPYC), summing to 33 s.", "Together these used 9.1 vCPU-minutes."]}}